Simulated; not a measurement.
{"formula": "NaHoP4O12", "space_group": "P2_1/c", "property": "effective masses", "method": {"name": "r²SCAN without spin–orbit coupling or phonons, as the bare bands' conductivity masses, averaged over each edge's carriers at 300 K", "program": "Our DFT code and BoltzTraP2 26.3.1"}, "notes": ["A carrier's mass is the harmonic mean over directions.", "The distance to the next band is the least at one k-point, among the states within 0.1 eV of the edge.", "Real 4f levels, which are left out, can lie within the gap, and then take the place of a band edge.", "Values are capped at 50 mₑ. A heavier mass is only rough, and the interpolation's noise can make it far too light.", "Coordinates of k are in the reciprocal axes of the conventional cell.", "The remaining notes are on the crystal's structure and ground state.", "Ho is calculated as trivalent, with its 4f electrons held in the core, so their moment and levels are left out. Its PAW file is pslibrary's, regenerated with an added f projector that was set by agreement with VASP.", "The gap in r²SCAN is usually too narrow, but the 4f levels that are left out, above all Pr's and Tb's, can really lie inside a wide gap, and make the real one narrower still."], "caution": "Some of these results are doubtful; see the notes after them.", "values": {"electron_mass_mₑ": 0.54, "electron_masses_by_direction_mₑ": {"at 3° from a": 0.53, "along b": 0.55, "at 3° from the normal to the ab plane": 0.56}, "electron_density_of_states_mass_mₑ": 0.54, "effective_density_of_conduction_states_at_300_K_per_cm3": 9.9e+18, "conduction_bottom_at": "Γ", "distance_to_the_next_conduction_band_eV": 0.61, "hole_mass_mₑ": 7.9, "hole_masses_by_direction_mₑ": {"normal to the ab plane": 3.8, "along b": 11, "along a": "over 50"}, "hole_density_of_states_mass_mₑ": 9.7, "effective_density_of_valence_states_at_300_K_per_cm3": 7.6e+20, "valence_top_at": "near k = (0.25, 0, −0.25)", "distance_to_the_next_valence_band_eV": 0.0}, "structure": {"cell": {"a": 7.151, "b": 12.991, "c": 11.957, "beta": 126.04}, "sites": [["Na", "4e", 0.0615, 0.2228, 0.0617], ["Ho", "4e", 0.4636, 0.2189, 0.9766], ["P", "4e", 0.0054, 0.6035, 0.2558], ["P", "4e", 0.1117, 0.6152, 0.7368], ["P", "4e", 0.3455, 0.6291, 0.1969], ["P", "4e", 0.4336, 0.0915, 0.7017], ["O", "4e", 0.0741, 0.5123, 0.792], ["O", "4e", 0.0937, 0.6279, 0.1636], ["O", "4e", 0.1017, 0.1491, 0.8973], ["O", "4e", 0.1936, 0.6109, 0.4071], ["O", "4e", 0.2057, 0.1676, 0.2973], ["O", "4e", 0.2225, 0.689, 0.8538], ["O", "4e", 0.2906, 0.5807, 0.7049], ["O", "4e", 0.3334, 0.7125, 0.1075], ["O", "4e", 0.3474, 0.1637, 0.584], ["O", "4e", 0.3531, 0.5214, 0.1352], ["O", "4e", 0.366, 0.1114, 0.7962], ["O", "4e", 0.4758, 0.1327, 0.151]], "relaxed_in": "r²SCAN", "starting_structure": "a calculated one from the Materials Project"}, "ground_state": {"method": "r²SCAN", "program": "our DFT code", "energy_above_hull_meV_per_atom": 0, "magnetic_order_without_4f_moments": "none"}, "notes_on_the_results": {"notes": ["The valence band comes within 0.02 eV of its top at Γ too.", "Holes, whose edge lies at a point near k = (0.25, 0, −0.25): 3.75 mₑ normal to the ab plane, 10.8 along b and 52 along a, with a harmonic mean of 7.93. Their band comes within 0.02 eV of that edge at Γ, where the gap counts as direct. Their density-of-states mass, with all bands and valleys, is 9.74 mₑ. At the edge's own wavevector, the next band lies 0.03 eV lower. Among the states within 0.1 eV of the edge, that vertical distance falls to zero."], "on_the_method": {"known_error": "We have no test on bands as narrow as its holes', whose masses depend strongly on the functional, and whose real carriers often hop as small polarons."}}, "run_times": {"this_property": ["Our DFT code, r²SCAN single point with band energies, 6 runs (72 atoms, 12 k-points): from 33 s (bands at 26 k-points) to 3.7 min (bands at 320 k-points) on 16 vCPUs (AMD EPYC), summing to 12 min.", "BoltzTraP2, band interpolation and Boltzmann transport (72 atoms, 16 bands, 464 irreducible k-points): 13 s on 4 vCPUs (Intel Xeon).", "Together these used 3.1 vCPU-hours."]}}